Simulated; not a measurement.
{"formula": "K2Cu5(OH)4Cl8·2H2O", "space_group": "Pc", "property": "relaxed structure and formation energy", "method": {"name": "r²SCAN", "program": "dft", "known_error": "On oxides and halides in our tests, it missed measured formation enthalpies by 0.07 eV per atom and volumes by 1% on average. Its competing phases and elements may have used any of our builds. Put on one zero, their energies agreed within 0.13 meV per atom in nine of ten, but about one magnetic run in fifty ended in another state."}, "notes": ["The hull is built from a list of measured and predicted phases of these elements, in the same method. Most of those were relaxed by a learned potential and then loosely by DFT, which in a few left the potential's cell as it was.", "In our tests the cohesive energies of 22 transition metals missed by 0.4 eV per atom on average, and a compound carries its elements' errors in proportion.", "The formation energy leaves out zero-point energy, which matters with so much hydrogen.", "A label such as K1 counts that element's sites, in the structure's order.", "r²SCAN can choose the wrong magnetic order, or give one to a crystal that really has none."], "caution": "Some of these results are doubtful; see the notes after them.", "values": {"formation_energy_eV_per_atom": -1.094, "energy_above_hull_meV_per_atom": 0, "cohesive_energy_eV_per_atom": 3.41, "band_gap_eV": 1.01, "gap_is_direct": true, "least_direct_gap_eV": 1.01, "density_g_per_cm3": 2.92, "volume_Å3_per_atom": 15.37, "magnetic_order": "ferrimagnetic", "kind_of_order_is_decided_in_this_method": true, "net_moment_μB_per_formula_unit": 1.0, "dimensions_of_bonding": 3, "is_polar": true, "nearest_neighbours_Å": {"O–H": 0.97, "Cu–O": 1.96, "Cu–Cl": 2.2, "K–O": 2.73}, "neighbours": {"K1": "2 O at 2.87 Å (129° apart) and 7 Cl at 3.24 to 3.49 Å", "K2": "2 O at 2.73 and 3.06 Å and 7 Cl at 3.20 to 3.56 Å", "Cu1 and Cu5": "2 O at 1.98 to 2.03 Å and 3 Cl (2 at 2.20 to 2.23 and 1 at 2.88 Å) [distorted CuO₂Cl₃ square pyramid; more Cl from 3.44 Å]", "Cu2 and Cu4": "3 O at 1.96 to 2.01 Å and 3 Cl (1 at 2.27 to 2.28 and 2 at 2.67 to 2.73 Å) [CuO₃Cl₃ octahedron, uneven bonds, angles 78 to 97°]", "Cu3": "2 O at 1.96 and 1.97 Å (178° apart) and 4 Cl (2 at 2.29 to 2.30 and 2 at 2.93 to 3.00 Å) [CuO₂Cl₄ octahedron, uneven bonds, angles 81 to 99°]", "O1 and O2": "2 H at 0.97 Å (103 to 104° apart) and 2 K at 2.73 to 3.06 Å (K–O–K 86 to 95°)", "O3, O4, O5 and O6": "1 H at 0.97 Å and 3 Cu at 1.96 to 2.03 Å", "H1": "1 O at 0.97 Å, facing 1 O at 2.11 Å (O–H···O 152°)", "H2, H4, H5, H6 and H7": "1 O at 0.97 Å, facing 1 Cl at 2.29 to 2.47 Å (O–H···Cl 155 to 172°)", "H3": "1 O at 0.97 Å, facing 1 Cl at 2.78 Å (O–H···Cl 132°)", "H8": "1 O at 0.97 Å, facing 1 Cl at 2.66 Å (O–H···Cl 153°)", "Cl1, Cl2, Cl7 and Cl8": "1 Cu at 2.20 to 2.23 Å and 3 K at 3.20 to 3.56 Å", "Cl3 and Cl6": "3 Cu (1 at 2.29 to 2.30 and 2 at 2.67 to 2.73 Å) and 1 K at 3.27 to 3.31 Å", "Cl4 and Cl5": "3 Cu (1 at 2.27 to 2.28 and 2 at 2.88 to 3.00 Å)"}, "shortest_distances_of_other_pairs_Å": {"Cu–Cu": 2.96, "K–Cu": 3.77}, "lowest_mixture_of_other_formulas": [{"formula": "KCuCl3", "space_group": "P2_1/c", "share_of_atoms": 0.345, "formation_energy_eV_per_atom": -1.368, "structure_is_from": "the Materials Project"}, {"formula": "Cu2(OH)3Cl", "space_group": "Pnma", "share_of_atoms": 0.31, "formation_energy_eV_per_atom": -0.916, "structure_is_from": "the Materials Project"}, {"formula": "H2O", "space_group": "Cmc2_1", "share_of_atoms": 0.207, "formation_energy_eV_per_atom": -1.045, "structure_is_from": "the Materials Project"}, {"formula": "Cu(OH)Cl", "space_group": "P2_1/c", "share_of_atoms": 0.138, "formation_energy_eV_per_atom": -0.878, "structure_is_from": "the Materials Project"}], "energy_above_that_mixture_meV_per_atom": 0}, "measured": ["The calculation began from the structure of COD 9012352 (Kahlenberg, Zeitschrift für anorganische und allgemeine Chemie, 2004, doi:10.1002/zaac.200400029).", "Measured on K2Cu5H8Cl8O6 (P21/c): volume 15.51 Å³/atom (diffraction)."], "structure": {"cell": {"a": 11.612, "b": 6.538, "c": 11.75, "beta": 91.72}, "sites": [["K", "2a", 0, 0.1396, 0], ["K", "2a", 0.1642, 0.3545, 0.6359], ["Cu", "2a", 0.3696, 0.242, 0.0128], ["Cu", "2a", 0.5723, 0.0946, 0.5548], ["Cu", "2a", 0.5834, 0.248, 0.8148], ["Cu", "2a", 0.6003, 0.4052, 0.0756], ["Cu", "2a", 0.8029, 0.2612, 0.6172], ["O", "2a", 0.0188, 0.3522, 0.2131], ["O", "2a", 0.1555, 0.1475, 0.4019], ["O", "2a", 0.4986, 0.3878, 0.9346], ["O", "2a", 0.5052, 0.1623, 0.1091], ["O", "2a", 0.6669, 0.3384, 0.5211], ["O", "2a", 0.673, 0.1164, 0.6961], ["H", "2a", 0.0465, 0.2484, 0.266], ["H", "2a", 0.1817, 0.2865, 0.3894], ["H", "2a", 0.2182, 0.0654, 0.3747], ["H", "2a", 0.4707, 0.4813, 0.4053], ["H", "2a", 0.483, 0.1497, 0.1881], ["H", "2a", 0.689, 0.3518, 0.4421], ["H", "2a", 0.7018, 0.014, 0.2253], ["H", "2a", 0.9448, 0.391, 0.2416], ["Cl", "2a", 0.2287, 0.3735, 0.9022], ["Cl", "2a", 0.2514, 0.1227, 0.142], ["Cl", "2a", 0.4466, 0.3482, 0.6817], ["Cl", "2a", 0.4564, 0.1096, 0.3946], ["Cl", "2a", 0.7152, 0.3879, 0.2353], ["Cl", "2a", 0.7221, 0.1509, 0.9483], ["Cl", "2a", 0.9215, 0.3756, 0.4863], ["Cl", "2a", 0.9394, 0.1296, 0.7293]], "relaxed_in": "r²SCAN", "before_relaxation": {"source": "a measured one from the Crystallography Open Database", "space_group": "P2_1/c", "cell": {"a": 11.642, "b": 6.564, "c": 11.771, "beta": 91.09}, "sites": [["K", "4e", 0.4175, 0.0925, 0.178], ["Cu", "2a", 0, 0, 0], ["Cu", "4e", 0.0127, 0.6624, 0.759], ["Cu", "4e", 0.2164, 0.5007, 0.3028], ["O", "4e", 0.0821, 0.5815, 0.2056], ["O", "4e", 0.086, 0.1437, 0.8826], ["O", "4e", 0.427, 0.6178, 0.9046], ["H", "4e", 0.12, 0.604, 0.143], ["H", "4e", 0.121, 0.243, 0.903], ["H", "4e", 0.385, 0.64, 0.965], ["H", "4e", 0.46, 0.507, 0.907], ["Cl", "4e", 0.1256, 0.6518, 0.9212], ["Cl", "4e", 0.1387, 0.0905, 0.136], ["Cl", "4e", 0.3368, 0.6136, 0.1727], ["Cl", "4e", 0.3525, 0.1367, 0.9128]]}}, "notes_on_the_results": {"notes": ["DFT reaches this structure both by itself and after a learned potential has taken the relaxation's first steps. No distortion of lower symmetry was looked for, except any that an order of spins or orbitals brings, so the crystal may be unstable against one.", "The crystal's relaxation began in space group P2_1/c with 58 atoms in the primitive cell, and didn't keep that symmetry.", "Through their 2 O and 3 Cl, Cu1 and Cu5 each share edges with 3 Cu. Through their 3 O and 3 Cl, Cu2 and Cu4 each share edges with 6 Cu. Through its 2 O and 4 Cl, Cu3 shares edges with 6 Cu. That count leaves out K.", "The formation energy is relative to bcc K, fcc Cu, O₂ molecules, H₂ molecules and Cl₂ molecules.", "Another structure of this formula, a measured one (COD 9012352) in space group P2_1/c, is level with the crystal, and has nearly the same volume.", "The band gap is direct, at the zone-boundary point k = (0.5, 0, 0). Both edges of the gap belong to the minority spin. Here k is in the reciprocal axes of the conventional cell.", "Without a U, the gap in r²SCAN of a compound with moments on an open d shell can be several times too narrow."]}, "run_times": {"relaxation_and_ground_state": ["The learned potential PET-MAD, first guess at the structure, which DFT may not use (58 atoms): 73 s on 4 vCPUs (AMD EPYC).", "r²SCAN single point, 2 runs (58 atoms, 12 k-points, spin-polarised): 45 to 98 s each on 4 vCPUs.", "r²SCAN single point, 85 runs: from 19 s (58 atoms, 24 k-points, light settings) to 3.1 min (116 atoms, 16 k-points, spin-polarised, light settings) on 16 vCPUs, summing to 67 min.", "r²SCAN single point, 2 runs (58 atoms, 54 k-points, spin-polarised): 5 s each on one H100 GPU.", "r²SCAN relaxation, 4 runs (58 atoms, spin-polarised): from 43 s (12 k-points, 5 steps) to 2.6 min (24 k-points, 10 steps) on 16 vCPUs (AMD EPYC), summing to 5.0 min.", "r²SCAN relaxation (58 atoms, 24 k-points, spin-polarised, 6 steps): 7 s on one H100 GPU.", "r²SCAN single point with band energies, 2 runs (58 atoms, 54 k-points, spin-polarised): 1.9 min (bands at 11 k-points) and 3.2 min (bands at 53 k-points) on 16 vCPUs (AMD EPYC).", "Together these used 21 vCPU-hours and 17 s of an H100."]}}